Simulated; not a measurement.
{"formula": "CaPtAg", "space_group": "Cmcm", "property": "orbital make-up of the electronic states", "method": {"name": "r²SCAN, with Löwdin's projections of the states", "program": "our DFT code", "known_error": "In our tests on 61 crystals, our DFT code and VASP agreed within 0.05 eV on a centre and 1 point on a share nine times in ten, but another choice of orbitals often changes a share by 10 to 60% of itself, and typically moves a centre by 0.1 eV, or by 0.3 for an early metal's d and 0.7 for a metal's p."}, "notes": ["Our DFT code projects the states on free atoms' orbitals, made orthogonal by Löwdin's method, and our own script averages over energy, so counts and shares are approximate.", "A shell's centre is the mean energy of the middle 80% of its filled states, over all its element's atoms, and its marks are the means around their 10% and 90% points. Its count includes its share of the bonds, so a formally empty shell has one too.", "Energies are from the Fermi level, and states are counted down to −12 eV. A shell may have gaps between its marks, so its centre is a mean and needn't be a level. Weight in a distant band can pull a mark far out, and the centre too.", "Densities of states are of both spins, and are converged to about 5%, except beside narrow peaks and in dips. Those at the Fermi level are averaged over about 0.1 eV, so beside a steep edge they take in its tail.", "The empty d shell of Ca is projected on for the shares, and not for the counts.", "The d shell of Ca is wide enough to take in part of the neighbours' states, so its weight at the Fermi level can be too high.", "These states are calculated without spin–orbit coupling, which would split Pt 5d."], "caution": "Some of these results are doubtful; see the notes after them.", "structure": {"cell": {"a": 4.474, "b": 9.958, "c": 5.59}, "sites": [["Ca", "4c", 0, 0.2968, 0.25], ["Pt", "4c", 0, 0.5906, 0.25], ["Ag", "4a", 0, 0, 0]], "relaxed_in": "r²SCAN", "starting_structure": "a calculated one from the Alexandria database"}, "values": {"filled_shells": {"Pt 5d": {"electrons_per_atom": 9.5, "centre_eV": -2.55, "lower_mark_eV": -4.4, "upper_mark_eV": -1.7}, "Ag 4d": {"electrons_per_atom": 9.9, "centre_eV": -4.93, "lower_mark_eV": -5.9, "upper_mark_eV": -3.2}}, "states_at_the_fermi_level_per_eV_per_atom": 0.3, "mean_states_per_eV_per_atom_in_ranges_from_the_fermi_level": {"−1.5 to 0 eV": 0.3, "−0.3 to 0 eV": 0.27, "0 to 0.3 eV": 0.33, "0 to 1.5 eV": 0.42}, "shares_at_the_fermi_level_percent": {"Ca 3d": 25, "Pt 5d": 17, "Ag 4d": 5, "the rest": 53}, "states_at_the_fermi_level_per_eV_per_atom_of_its_element": {"Ca 3d": 0.22, "Pt 5d": 0.15, "Ag 4d": 0.048}}, "ground_state": {"method": "r²SCAN", "program": "our DFT code", "energy_above_hull_meV_per_atom": 64, "magnetic_order": "none"}, "notes_on_the_results": {"notes": ["Within 1.5 eV of the Fermi level the density of states, per eV and atom and averaged over about 0.1 eV, is highest (0.77) at the lower end of that range. Within 1.5 eV of the Fermi level it is lowest (0.24) at −0.35 eV.", "The rest of the states lies in shells that aren't named, such as most elements' outer s, or in no orbital, as between the atoms. At the Fermi level it is so large that the named shells are a poor description. Most metals' empty p shells aren't projected on, so their neighbours' counts and shares take in part of that weight."]}, "run_times": {"this_property": ["Our DFT code, r²SCAN single point with density of states, 2 runs (6 atoms, 567 k-points, 3,072-point k-mesh for the density of states): 11 to 13 s each on 16 vCPUs (AMD EPYC).", "Of these, the runs added for the analysis of the shells (methods run: r²SCAN) used 3.5 vCPU-minutes.", "Of these, the runs added for the analysis of the Fermi level (methods run: r²SCAN) used 2.9 vCPU-minutes.", "A calculation may also rest on runs that weren't added for it."]}}